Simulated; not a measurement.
{"formula": "La2Cu2O2TeS", "space_group": "P4mm", "property": "piezoelectric response", "method": {"name": "r²SCAN, from the Berry phases and stresses of strained cells, the Born charges and the vibrations at Γ, at 0 K", "program": "dft", "known_error": "In our tests of r²SCAN on three crystals like wurtzite, d₃₃ was 2 to 20% from the measured one, and a soft crystal's coefficients, or those whose electrons' and atoms' parts largely cancel, can be much further off."}, "notes": ["The coefficients are the independent ones of one domain, in Voigt's notation, with x along a and y in the plane of a and b. e is for a held strain, and d for a free crystal. Both change sign in the inverted crystal.", "The values leave out spin–orbit coupling.", "The remaining notes are on the crystal's structure and ground state.", "r²SCAN puts Cu's and Ag's filled d levels too high, so such a compound's gap is typically 0.6 to 1.1 eV too narrow, and can close.", "With spin–orbit coupling a gap in r²SCAN is usually too narrow, so it needn't be nearer the real one than the gap without."], "caution": "Some of these results are doubtful; see the notes after them.", "structure": {"cell": {"a": 4.075, "c": 9.011}, "sites": [["La", "1a", 0, 0, 0], ["La", "1b", 0.5, 0.5, 0.2725], ["Cu", "2c", 0.5, 0, 0.6798], ["O", "2c", 0.5, 0, 0.1371], ["Te", "1a", 0, 0, 0.488], ["S", "1b", 0.5, 0.5, 0.8194]], "relaxed_in": "r²SCAN", "starting_structure": "a calculated one from the Open Quantum Materials Database"}, "values": {"largest_longitudinal_e_C_per_m2": null, "largest_longitudinal_d_pC_per_N": null, "largest_shear_d_pC_per_N": null, "size_of_hydrostatic_d_pC_per_N": null, "largest_longitudinal_g_mV_m_per_N": null, "largest_thickness_coupling_k2_percent": null, "largest_shear_thickness_coupling_k2_percent": null, "largest_clamped_film_e31f_C_per_m2": null, "largest_harvesting_figure_GPa": null, "e_C_per_m2": null, "d_pC_per_N": null}, "ground_state": {"method": "r²SCAN", "program": "dft", "energy_above_hull_meV_per_atom": 25, "magnetic_order": "none"}, "notes_on_the_results": {"notes": ["The numbers that follow are only as calculated, and are too unsure to count as results. A small error in the forces would change the coefficients e by more than a quarter, mostly through the vibration at 38 cm⁻¹. That vibration's kinetic energy is 77% Cu and 12% S.", "Piezoelectric stress coefficients, with x along a and y in the plane of a and b: e₁₅ = −0.03, e₃₁ = 0.08 and e₃₃ = 0.26 C/m². Strain coefficients, for a free crystal, as calculated but too unsure to count: d₁₅ = −1.1, d₃₁ = −0.4 and d₃₃ = 3.1 pC/N.", "Elastic constants, with the atoms free and no field: C₁₁ = 167, C₁₂ = 43.1, C₁₃ = 55.5, C₃₃ = 101, C₄₄ = 22.8 and C₆₆ = 40.3 GPa.", "The longitudinal e is largest in size along c, at +0.26 C/m². Of that, +0.15 comes from the electrons with the atoms held, and +0.11 from the atoms' shifts, to which the vibration at 230 cm⁻¹ (77% S and 12% La, by kinetic energy) gives +0.38.", "A plate's most nearly longitudinal thickness vibration has a coupling k² of up to 0.4%, with the plate's normal along c. Along it, the static permittivity with the cell held is 17.1, and the stiffness against stretching is 101 GPa. A shear thickness vibration's k² is up to 0.1%, with the normal along (x, y, z) = (0.54, 0.00, 0.84). Its motion is along (x, y, z) = (0.76, 0.00, −0.65), with an e of 0.09 C/m² in size and a stiffness at zero field of 35.3 GPa. The static permittivity along that normal is 18.8.", "In a film that its substrate holds in the plane, the transverse coefficient e₃₁,f, which is the charge on its faces for a stretch in the plane, is up to 0.10 C/m² in size, with the film's normal along (x, y, z) = (0.60, 0.60, 0.53). With that normal, e₃₁,f is +0.10 C/m² for a stretch along (x, y, z) = (−0.37, −0.37, 0.85), against +0.01 for one across that. Of the +0.10, +0.03 comes from the electrons with the atoms held, and +0.07 from the atoms' shifts, to which the vibration at 38 cm⁻¹ (77% Cu and 12% S, by kinetic energy) gives +0.54. The harvesting figure e₃₁,f²/ε is up to 0.06 GPa, with the normal along (x, y, z) = (0.59, 0.59, 0.55), where the film's relative permittivity is 21.1.", "The strain coefficients d are too unsure to count one by one, since together they would change by more than a quarter with C₁₁, C₂₂, … C₆₆ each 1 GPa stiffer and the vibrations stiffer by their likely error. Most of that change comes from the vibrations, the lowest of which is at 38 cm⁻¹. The largest longitudinal d is less sensitive, and is 3.1 pC/N in size, with the field along c. A plate's largest voltage coefficient g is less sensitive, and is 20.1 mV m/N in size, with the field along c. The largest shear coefficient is less sensitive, and is 2.9 pC/N in size, with the field along any direction 33° from c. The hydrostatic coefficient, which is the polarisation that an equal pressure on all sides gives, is less sensitive, and is 2.2 pC/N in size. For a field along the polar axis, in whichever sense gives the larger result, the least of the three principal strain coefficients is −0.4 pC/N. That is no further from zero than its error of 0.8 pC/N, so its sign isn't settled."]}, "run_times": {"this_property": ["r²SCAN DFPT Γ-point phonons, permittivity and Born charges with their ground state (8 atoms, 100 k-points, 324-point k-mesh for the density and further k-points of its own for the field's response): 37 s on 16 vCPUs (AMD EPYC).", "r²SCAN single point with Berry-phase polarisation, 5 runs (8 atoms, 256 k-points): 30 to 50 s each on 4 vCPUs (Intel Xeon), summing to 3.4 min.", "Together these used 23 vCPU-minutes."]}}